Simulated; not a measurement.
{"formula": "BaTeO3", "space_group": "Pnma", "property": "band gap", "method": {"name": "HSE06, without phonons or spin–orbit coupling, but for the values that name the coupling", "program": "dft", "known_error": "In our tests on crystals other than halides to which it gave 4 to 6 eV, HSE06 missed 14 measured band gaps by 0.4 eV on average, nearly always too narrow, and 28 edges of absorption by as much, either way."}, "notes": ["The change that spin–orbit coupling makes to the gap is from HSE06 made self-consistent with it."], "values": {"band_gap_eV": 4.41, "gap_type": "direct", "valence_top_at": "Γ", "conduction_bottom_at": "Γ", "least_direct_gap_eV": 4.41, "band_gap_with_spin_orbit_eV": 4.38, "least_direct_gap_with_spin_orbit_eV": 4.38}, "measured": ["Measured on BaTeO3 (P21/m): band gap 3.7 eV (powder, diffuse reflectance).", "Measured on BaTeO3 (P21/m): smallest direct gap 3.8 eV (powder, diffuse reflectance)."], "structure": {"cell": {"a": 14.916, "b": 6.149, "c": 12.374}, "sites": [["Ba", "4c", 0.0062, 0.25, 0.1382], ["Ba", "4c", 0.1937, 0.25, 0.8567], ["Ba", "4c", 0.485, 0.25, 0.8722], ["Te", "4c", 0.1612, 0.25, 0.3865], ["Te", "4c", 0.3147, 0.25, 0.1508], ["Te", "4c", 0.361, 0.25, 0.5958], ["O", "4c", 0.0417, 0.25, 0.4248], ["O", "4c", 0.3433, 0.25, 0.0043], ["O", "4c", 0.4761, 0.25, 0.6543], ["O", "8d", 0.1171, 0.52, -0.0007], ["O", "8d", 0.1168, 0.5238, 0.7112], ["O", "8d", 0.1566, 0.0185, 0.2884]], "relaxed_in": "r²SCAN", "starting_structure": "a measured one from the Crystallography Open Database"}, "ground_state": {"method": "r²SCAN", "program": "dft", "energy_above_hull_meV_per_atom": 0, "band_gap_eV": 3.58, "band_gap_with_spin_orbit_eV": 3.55, "magnetic_order": "none"}, "run_times": {"this_property": ["HSE06 single point with band energies (60 atoms, 4 k-points, bands at 6 k-points): 59 s on 32 vCPUs (AMD EPYC).", "HSE06 single point (60 atoms, 4 k-points): 25 s on 32 vCPUs (AMD EPYC).", "HSE06+SOC single point (60 atoms, 4 k-points): 2.1 min on 32 vCPUs (AMD EPYC).", "Together these used 1.9 vCPU-hours."]}}